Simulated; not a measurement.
{"formula": "C2H8AsNO3", "space_group": "P2_1", "property": "relaxed structure and formation energy", "method": {"name": "r²SCAN+rVV10", "program": "dft", "known_error": "On molecular and organic crystals with hydrogen in our tests, none with a Hubbard U, it put 14 formation energies 0.1 eV per atom below their measured enthalpies, and made volumes 5% too small, on average. Its competing phases and elements may have used any of our builds. Put on one zero, their energies agreed within 0.13 meV per atom in nine of ten, but about one magnetic run in fifty ended in another state."}, "notes": ["The hull is built from a list of measured and predicted phases of these elements, in the same method. Most of those were relaxed by a learned potential and then loosely by DFT, which in a few left the potential's cell as it was.", "The formation energy leaves out zero-point energy, which matters with so much hydrogen, and in our tests those of compounds rich in N–H bonds lay 0.06 to 0.19 eV per atom below their measured enthalpies.", "An organic compound can lie far above the hull and still keep, since its bonds change only over high barriers.", "The groups are judged by their atoms' distances, and leave out bonds to metals.", "A label such as C1 counts that element's sites, in the structure's order.", "Our list of phases has no other structure of this formula, so none was compared.", "The gap in r²SCAN+rVV10 is typically 20 to 30% too narrow, by our tests."], "values": {"formation_energy_eV_per_atom": -0.606, "energy_above_hull_meV_per_atom": 114, "cohesive_energy_eV_per_atom": 3.97, "band_gap_eV": 4.41, "gap_is_direct": true, "least_direct_gap_eV": 4.41, "density_g_per_cm3": 2.11, "volume_Å3_per_atom": 8.85, "magnetic_order": "none", "covalent_groups_of_non_metals_per_formula_unit": {"C2H8NO": 1}, "dimensions_of_bonding": 1, "is_polar": true, "nearest_neighbours_Å": {"H–O": 0.98, "H–N": 1.03, "C–H": 1.09, "As–O": 1.71}, "neighbours": {"C1 and C4": "2 H at 1.09 Å (108 to 109° apart), 1 N at 1.48 Å and 1 C at 1.51 to 1.52 Å (N–C–C 110 to 111°)", "C2 and C3": "2 H at 1.09 to 1.10 Å (108° apart), 1 O at 1.42 Å and 1 C at 1.51 to 1.52 Å (O–C–C 108 to 112°)", "H1 and H15": "1 N at 1.03 to 1.05 Å, facing 1 O at 1.76 to 1.89 Å (N–H···O 156 to 157°)", "H2 and H5": "1 O at 0.98 to 1.00 Å, facing 1 O at 1.60 to 1.75 Å (O–H···O 170 to 175°)", "H3, H4, H8, H9, H10, H13, H14 and H16": "1 C at 1.09 to 1.10 Å", "H6, H7, H11 and H12": "1 N at 1.05 Å, facing 1 O at 1.68 to 1.72 Å (N–H···O 164 to 179°)", "As1 and As2": "3 O at 1.71 to 1.83 Å [AsO₃ trigonal pyramid]", "O1": "1 H at 1.60 Å (bonded to another atom) and 1 As at 1.72 Å", "O2 and O4": "1 H at 0.98 to 1.00 Å and 1 C at 1.42 Å", "O3 and O5": "2 As at 1.81 to 1.83 Å (122 to 124° apart)", "O6": "2 H at 1.68 and 1.69 Å (bonded to other atoms) and 1 As at 1.71 Å", "N1 and N2": "3 H at 1.03 to 1.05 Å and 1 C at 1.48 Å"}, "lowest_mixture_of_other_formulas": [{"formula": "H2O", "space_group": "R-3", "share_of_atoms": 0.3, "formation_energy_eV_per_atom": -1.067, "structure_is_from": "the Materials Project"}, {"formula": "(NH4)2CO3·H2O", "space_group": "Pnma", "share_of_atoms": 0.283, "formation_energy_eV_per_atom": -0.855, "structure_is_from": "OQMD"}, {"formula": "NH3·H2O", "space_group": "Pbca", "share_of_atoms": 0.233, "formation_energy_eV_per_atom": -0.675}, {"formula": "C", "share_of_atoms": 0.117}, {"formula": "As", "share_of_atoms": 0.067}], "energy_above_that_mixture_meV_per_atom": 114}, "measured": ["Measured at 100 K: a = 4.705 Å, b = 18.861 Å, c = 6.172 Å and β = 91.82° (Guńka et al., CrystEngComm, 2011; COD 7215358). The relaxed volume is 3.0% smaller. In the measured cell, the relaxed fractional coordinates put every atom but H within 0.08 Å of its measured place, and every H within 0.26 Å. A measured place of H is often rough, above all where it was found with X-rays, which hardly see H and put it too near the atom that it is bonded to.", "Measured: volume 9.12 Å³/atom (100 K, diffraction)."], "structure": {"cell": {"a": 4.681, "b": 18.615, "c": 6.097, "beta": 91.95}, "sites": [["C", "2a", 0.0286, 0, 0.3383], ["C", "2a", 0.0872, 0.452, 0.8429], ["C", "2a", 0.4664, 0.3733, 0.3058], ["C", "2a", 0.459, 0.815, 0.8568], ["H", "2a", 0.0444, 0.1076, 0.4094], ["H", "2a", -0.0043, 0.933, 0.8506], ["H", "2a", 0.0693, 0.3961, 0.786], ["H", "2a", 0.0954, 0.4936, 0.5151], ["H", "2a", 0.1081, 0.3296, 0.4111], ["H", "2a", 0.1918, 0.088, 0.1692], ["H", "2a", 0.1761, 0.5889, 0.8121], ["H", "2a", 0.2512, 0.9867, 0.3803], ["H", "2a", 0.2419, 0.8227, 0.9121], ["H", "2a", 0.315, 0.4639, 0.8755], ["H", "2a", 0.293, 0.7381, 0.6468], ["H", "2a", 0.3447, 0.2394, 0.3436], ["H", "2a", 0.3933, 0.3164, 0.0009], ["H", "2a", 0.4109, 0.8647, 0.5393], ["H", "2a", 0.4781, 0.6996, 0.859], ["H", "2a", 0.4721, 0.9253, 0.76], ["As", "2a", -0.0025, 0.7174, 0.2542], ["As", "2a", 0.5013, 0.1002, 0.7807], ["O", "2a", 0.033, 0.2495, 0.4833], ["O", "2a", 0.0729, 0.9642, 0.9677], ["O", "2a", 0.1346, 0.1259, 0.7084], ["O", "2a", 0.1691, 0.3762, 0.3438], ["O", "2a", 0.3675, 0.6901, 0.2857], ["O", "2a", 0.5066, 0.1091, 0.0607], ["N", "2a", 0.0194, 0.0765, 0.2701], ["N", "2a", 0.474, 0.7434, 0.7515]], "relaxed_in": "r²SCAN+rVV10", "before_relaxation": {"source": "a measured one from the Crystallography Open Database", "space_group": "P2_1", "cell": {"a": 4.705, "b": 18.861, "c": 6.172, "beta": 91.82}, "sites": [["C", "2a", 0.015, 0, 0.3388], ["C", "2a", 0.0937, 0.45, 0.84], ["C", "2a", 0.4581, 0.3692, 0.3005], ["C", "2a", 0.4708, 0.812, 0.8543], ["H", "2a", 0.0311, 0.1038, 0.3868], ["H", "2a", 0.0342, 0.9306, 0.8817], ["H", "2a", 0.0793, 0.4002, 0.7905], ["H", "2a", 0.1053, 0.4946, 0.5332], ["H", "2a", 0.1091, 0.3346, 0.3908], ["H", "2a", 0.1558, 0.0831, 0.1779], ["H", "2a", 0.158, 0.5848, 0.8017], ["H", "2a", 0.2115, 0.9866, 0.3828], ["H", "2a", 0.2775, 0.8198, 0.9084], ["H", "2a", 0.2954, 0.4604, 0.8781], ["H", "2a", 0.3337, 0.7369, 0.6491], ["H", "2a", 0.3511, 0.2377, 0.3267], ["H", "2a", 0.3931, 0.313, 0.0201], ["H", "2a", 0.4354, 0.8609, 0.5609], ["H", "2a", 0.4757, 0.7063, 0.8462], ["H", "2a", 0.4782, 0.9151, 0.7583], ["As", "2a", 0.0006, 0.7144, 0.2575], ["As", "2a", 0.4975, 0.0998, 0.7823], ["O", "2a", 0.0246, 0.2465, 0.4853], ["O", "2a", 0.077, 0.9608, 0.9775], ["O", "2a", 0.1341, 0.1252, 0.7042], ["O", "2a", 0.1652, 0.3735, 0.3417], ["O", "2a", 0.3659, 0.6873, 0.2853], ["O", "2a", 0.4984, 0.1085, 0.059], ["N", "2a", 0.0105, 0.0752, 0.2687], ["N", "2a", 0.4835, 0.7413, 0.745]]}}, "notes_on_the_results": {"notes": ["DFT reaches this structure both by itself and after a learned potential has taken the relaxation's first steps. No distortion of lower symmetry was looked for, except any that an order of spins or orbitals brings, so the crystal may be unstable against one.", "Through its 3 O, each As shares corners with 2 As (As–O–As 122 to 124°). That count leaves out C and N.", "The strongest bonds, judged by their lengths, form chains and separate C₂H₈ON groups, and the shortest contact between those is H–O at 1.60 Å. Between atoms other than H it is O–O at 2.59 Å.", "The formation energy is relative to graphite, H₂ molecules, grey As, O₂ molecules and N₂ molecules.", "The relaxed crystal is itself among the listed phases, and the Materials Project or the COD lists a sample in its space group.", "No moments survive from a start with parallel spins.", "The band gap is direct, at the zone-boundary point k = (0, 0, 0.5). Here k is in the reciprocal axes of the conventional cell."]}, "run_times": {"relaxation_and_ground_state": ["The learned potential PET-MAD, first guess at the structure, which DFT may not use (60 atoms): 46 s on 4 vCPUs (AMD EPYC).", "r²SCAN+rVV10 single point, 2 runs (60 atoms, 16 k-points, spin-polarised): 25 to 26 s each on 16 vCPUs (AMD EPYC).", "r²SCAN+rVV10 relaxation, 4 runs (60 atoms): from 25 s (16 k-points, 5 steps) to 43 s (16 k-points, 12 steps) on 16 vCPUs (AMD EPYC), summing to 2.4 min.", "r²SCAN+rVV10 single point with band energies, 3 runs (60 atoms, 18 k-points): from 17 s (bands at 10 k-points) to 35 s (bands at 58 k-points) on 16 vCPUs (AMD EPYC), summing to 73 s.", "Together these used 75 vCPU-minutes."]}}